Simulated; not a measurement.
{"formula": "K3CrS3", "space_group": "C2/m", "property": "relaxed structure and formation energy", "method": {"name": "r²SCAN+rVV10", "program": "dft"}, "notes": ["A learned potential took the relaxation's first steps, and DFT finished it. No distortion of lower symmetry was looked for, except any that an order of spins or orbitals brings, so the crystal may be unstable against one.", "The hull is built from a list of measured and predicted phases of these elements, in the same method. Most of those were relaxed by a learned potential and then loosely by DFT, which in a few left the potential's cell as it was.", "In our tests the cohesive energies of 22 transition metals missed by 0.4 eV per atom on average, and a compound carries its elements' errors in proportion.", "A label such as K1 counts that element's sites, in the structure's order.", "The formation energy is relative to bcc K, antiferromagnetic bcc Cr and orthorhombic S₈.", "Our list of phases has no other structure of this formula, so none was compared.", "Its gap is called direct or indirect in the zone of the magnetic cell, which is twice as large as the crystal's primitive cell and folds its bands.", "Without a U, the gap in r²SCAN+rVV10 of a compound with moments on an open d shell can be several times too narrow.", "r²SCAN+rVV10 can choose the wrong magnetic order, or give one to a crystal that really has none."], "caution": "Some of these results are doubtful; see the notes after them.", "values": {"formation_energy_eV_per_atom": -1.228, "energy_above_hull_meV_per_atom": 49, "cohesive_energy_eV_per_atom": 3.48, "band_gap_eV": 0.72, "gap_is_direct": false, "least_direct_gap_eV": 0.76, "density_g_per_cm3": 2.27, "volume_Å3_per_atom": 27.73, "magnetic_order": "antiferromagnetic", "kind_of_order_is_decided_in_this_method": false, "net_moment_μB_per_formula_unit": 0.0, "dimensions_of_bonding": 3, "is_polar": false, "nearest_neighbours_Å": {"Cr–S": 2.25, "K–S": 3.01}, "neighbours": {"K1": "6 S (2 at 3.11, 2 at 3.28 and 2 at 3.34 Å)", "K2": "6 S (2 at 3.22, 2 at 3.23 and 2 at 3.69 Å) and 2 Cr at 3.60 Å [2 more S at 4.41 Å]", "K3": "5 S (1 at 3.01, 2 at 3.17 and 2 at 3.25 Å) and 1 K at 3.09 Å", "Cr": "4 S (2 at 2.25, 1 at 2.29 and 1 at 2.30 Å) and 1 Cr at 3.05 Å [CrS₄ tetrahedron, angles 97 to 116°]", "S1": "2 Cr at 2.29 and 2.30 Å (83° apart) and 5 K (1 at 3.01, 2 at 3.34 and 2 at 3.69 Å)", "S2": "1 Cr at 2.25 Å and 6 K at 3.11 to 3.28 Å"}, "lowest_mixture_of_other_formulas": [{"formula": "KCrS2", "space_group": "R-3m", "share_of_atoms": 0.571, "formation_energy_eV_per_atom": -1.281, "structure_is_from": "the Materials Project"}, {"formula": "K2S", "space_group": "Fm-3m", "share_of_atoms": 0.429, "formation_energy_eV_per_atom": -1.27, "structure_is_from": "the Materials Project"}], "energy_above_that_mixture_meV_per_atom": 49}, "structure": {"cell": {"a": 8.381, "b": 12.487, "c": 7.584, "beta": 101.99}, "sites": [["K", "4g", 0, 0.1773, 0], ["K", "4h", 0, 0.2612, 0.5], ["K", "4i", 0.3898, 0, 0.1401], ["Cr", "4i", 0.1587, 0, 0.641], ["S", "4i", 0.1095, 0, 0.3321], ["S", "8j", 0.2078, 0.3561, 0.2231]], "relaxed_in": "r²SCAN+rVV10", "before_relaxation": {"source": "a calculated one from the Alexandria database", "space_group": "C2/m", "cell": {"a": 8.474, "b": 12.841, "c": 7.642, "beta": 102.18}, "sites": [["K", "4g", 0, 0.1801, 0], ["K", "4h", 0, 0.2572, 0.5], ["K", "4i", 0.3892, 0, 0.1432], ["Cr", "4i", 0.1587, 0, 0.6397], ["S", "4i", 0.1066, 0, 0.3317], ["S", "8j", 0.2074, 0.3595, 0.2261]]}}, "notes_on_the_results": {"notes": ["Through its 4 S, Cr shares an edge with 1 Cr. That count leaves out K.", "The relaxed crystal is itself among the listed phases, one from Alexandria.", "The magnetic order is undecided, since the lowest states are too close to rank with confidence.", "The gap depends on the order: in r²SCAN+rVV10 and on the same k-points, another state, with a net moment of 3.0 μB per formula unit, has a gap that is 0.19 eV narrower."], "on_the_method": {"known_error": "On compounds with a large volume per atom in our tests, it missed measured formation enthalpies by 0.06 eV per atom and volumes by 1.7% on average. Its competing phases and elements may have used any of our builds. Put on one zero, their energies agreed within 0.13 meV per atom in nine of ten, but about one magnetic run in fifty ended in another state."}}, "run_times": {"relaxation_and_ground_state": ["The learned potential PET-OMat, first guess at the structure, which DFT may not use (14 atoms): 12 s on 4 vCPUs (AMD EPYC).", "r²SCAN+rVV10 single point, 2 runs (14 atoms): 8 s (45 k-points, light settings) and 18 s (3×3×3 k-mesh, spin-polarised) on 4 vCPUs.", "r²SCAN+rVV10 single point, 20 runs (spin-polarised): from 6 s (14 atoms, 4×4×4 k-mesh, light settings) to 52 s (56 atoms, 16 k-points, light settings) on 16 vCPUs, summing to 7.7 min.", "r²SCAN+rVV10 relaxation, 2 runs (14 atoms, spin-polarised): 17 s (60 k-points, 5 steps) and 24 s (45 k-points, 6 steps) on 16 vCPUs (Intel Xeon).", "r²SCAN+rVV10 single point with band energies, 2 runs (28 atoms, 54 k-points, spin-polarised): 62 s (bands at 30 k-points) and 69 s (bands at 66 k-points) on 16 vCPUs (Intel Xeon).", "Together these used 2.9 vCPU-hours."]}}